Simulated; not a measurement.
{"formula": "KAg2PS4", "space_group": "I-42m", "property": "second-order optical susceptibility", "method": {"name": "r²SCAN perturbation theory to third order, for the electrons at low frequency with the ions held", "program": "The DFT code, with our own scripts for the figures over directions", "known_error": "In our tests on 17 crystals with gaps over 1.5 eV in r²SCAN, a main entry was typically 15% from the one measured with infrared light and at worst 3 times it, in NaNO₂, and small entries were far rougher."}, "notes": ["The response has local fields but no excitons, and keeps r²SCAN's own gap, which is about 1.6 eV on its k-mesh, though a mesh can miss the band edges.", "d is half of χ⁽²⁾, in Voigt's notation with x, y and z along a, b and c. Symmetry, and Kleinman's at low frequency, gives the entries that aren't listed, and all change sign in the inverted crystal.", "A powder's d is Kurtz and Perry's root mean square over orientations, which ignores phase matching. The largest d is a size, without its sign.", "The remaining notes are on the crystal's structure and ground state.", "r²SCAN puts Cu's and Ag's filled d levels too high, so such a compound's gap is typically 0.6 to 1.1 eV too narrow, and can close."], "values": {"powder_d_pm_per_V": 13.2, "largest_d_with_pump_and_harmonic_polarised_alike_pm_per_V": 18.1, "light_polarised_for_that_d": "at θ = 55° from z and φ = 45° from x", "d_pm_per_V": {"d14": -15.6}, "refractive_indices_for_light_polarised": {"across c": 2.362, "along c": 2.214}, "miller_ratio_pm_per_V": 0.16}, "structure": {"cell": {"a": 6.632, "c": 8.247}, "sites": [["K", "2a", 0, 0, 0], ["Ag", "4d", 0, 0.5, 0.25], ["P", "2b", 0, 0, 0.5], ["S", "8i", 0.1813, 0.1813, 0.3601]], "relaxed_in": "r²SCAN", "starting_structure": "a measured one from the Crystallography Open Database"}, "ground_state": {"method": "r²SCAN", "program": "dft", "energy_above_hull_meV_per_atom": 0, "magnetic_order": "none"}, "notes_on_the_results": {"notes": ["Miller's ratio is the powder's d over the cube of the mean linear susceptibility. The run bounds its own numerical error at 0.01 pm/V in an entry of d."]}, "run_times": {"this_property": ["r²SCAN DFPT Raman tensors and χ⁽²⁾ with their ground state (8 atoms, 4×4×4 k-mesh, 6×6×6 k-mesh for the density and further k-points of its own for the field's response): 34 s on 16 vCPUs (AMD EPYC)."]}}